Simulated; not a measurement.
{"material": "amorphous SiO₂/largely crystalline HfO₂ with an oxide layer of 50% Hg and 50% Zr", "family": "dipole layers between amorphous silica and largely crystalline hafnia", "design": {"dopant": "Zr", "codopant": "Hg", "share": 50}, "added_cations_1e14_per_cm2": {"Hg": 3.63, "Zr": 3.63}, "method": "Learned potentials made this structure. NEP89 quenched the two films, and PET-MAD relaxed them, and then, with every mass set to 25 u, melted the middle of the stack at 5000 K, held it at 3200 K for 4.5 ps, cooled it to 1400 K in 9 ps and then to 100 K, and relaxed it. r²SCAN at 500 eV (PAW, Γ point, dipole correction) then relaxed it for up to 12 steps, towards 0.12 eV/Å. Atoms tagged 0 stayed where the potentials put them, and those tagged 2 moved as one body. The undoped stacks' and crystalline oxides' values were calculated beforehand in the DFT code, with the same PAW files. A threshold shift is the vacuum step of a blank, which is the same stack with a layer of HfO₂, less this stack's.", "check_against_measurements": "This method missed its check: for six elements, differences between mean shifts were 0.32 V off, where 0.25 was allowed and predicting no change gives 0.44. That supports a large change's direction, and not its size. The other quantities are unchecked. No measured shift was compared for Hg. No measured shift was compared for Zr.", "limits": "There is no silicon channel, gate metal or fixed charge, and the layer was put at the interface by hand. The potentials have no explicit long-range electrostatics. PET-MAD's energies favour large dipoles more than r²SCAN's do, so it probably exaggerates differences between layers. The slab's free faces can set its gap. The melt's height is fixed by an assumed volume for each oxide, which the added thickness mostly repeats.", "note": "This is one small glass. Its step scatters from glass to glass by 0.6 to 1.2 V, depending on the layer, so only the mean of many is a prediction. A state's shares are as the DFT code divides it among the atoms, and another division would give other shares.", "zero_of_the_shifts": "The blank only adds HfO₂ to HfO₂, which should shift nothing, yet its vacuum step lies 0.26 ± 0.05 V from that of the stack with no layer, for an unknown cause. So the zero of these shifts is unsure by about that much, and those from the blank were mostly more negative than the measured ones.", "r2SCAN": {"vacuum_step_hafnia_less_silica_eV": -1.064, "slab_gap_eV": 0.452, "highest_filled_state_shares": {"O": 0.95, "Si": 0.0, "Hf": 0.04, "Hg": 0.0, "Zr": 0.0}, "lowest_empty_state_shares": {"O": 0.52, "Si": 0.01, "Hf": 0.02, "Hg": 0.44, "Zr": 0.01}, "threshold_shift_V": -0.496, "largest_force_left_eV_per_angstrom": 3.035, "dopants": {"Hg": {"effective_coordination_number": 2.81, "oxygen_bond_angstrom": 2.171, "share_of_its_oxygens_on_Si": 0.2, "share_of_its_oxygens_on_Hf": 0.9}, "Zr": {"effective_coordination_number": 5.38, "oxygen_bond_angstrom": 2.086, "share_of_its_oxygens_on_Si": 0.3, "share_of_its_oxygens_on_Hf": 0.75}}, "Si_O_Si_bridges": 42, "oxygens_on_one_Si": 12, "O_O_bonds": 0}, "structure_from_the_learned_potentials": {"cell_angstrom": [10.5, 10.5, 29.0], "elements": "O O Si O O O O Si Si O O Si O O O Si O O Si Si Si O O Si O O O Si O O Si Si O O O O O Si Si O O O Si Si O O Si O O Si O O O O O O O O O Si O Si Si O O O O Si Si O O Si O Hf O Hf O Hf Hf O O Hf Hf O O O O Hf O O O O O O O Hf O Hf O Hf O Hf O O Hf O O Hf O O O Hf O Hf O O O O O Hf O O O Hf O O O O Hf Hf O Hf Hf Hf O O O Hf O O O O O Hf O O Hg O O O Zr O O Hg O O Zr O Hg Hg O O Zr Zr", "tags": "01110100010100111001001000001100110001001010111011101010000110101111011111221112112122221122211211111212211122222222111112111212122112122221122211111111111111111111", "positions_angstrom": [[2.293, 9.936, 7.166], [8.03, 0.828, 9.878], [3.663, 7.438, 11.491], [2.308, 8.106, 10.977], [10.026, 10.475, 7.371], [10.102, 8.431, 11.41], [7.614, 9.796, 6.062], [3.198, 8.731, 6.572], [0.568, 2.601, 8.639], [4.727, 8.586, 11.905], [9.346, 1.275, 5.274], [6.149, 9.029, 11.316], [1.461, 1.271, 8.647], [9.196, 4.045, 5.406], [4.007, 3.599, 13.332], [5.994, 6.482, 9.777], [3.297, 6.745, 12.905], [6.15, 9.936, 8.218], [1.002, 10.329, 8.066], [7.523, 4.627, 11.888], [3.392, 6.002, 7.448], [3.493, 7.612, 7.725], [7.028, 4.294, 13.405], [0.441, 7.893, 5.772], [5.853, 1.203, 6.256], [0.282, 7.858, 7.413], [1.754, 5.787, 7.515], [6.083, 5.442, 6.714], [6.669, 7.912, 10.198], [5.795, 10.489, 10.679], [0.398, 6.431, 8.224], [9.341, 2.633, 6.195], [6.56, 5.31, 10.746], [3.72, 2.875, 10.586], [2.081, 8.043, 5.5], [0.166, 2.857, 7.097], [4.703, 9.292, 6.09], [3.027, 4.106, 9.71], [6.062, 10.117, 6.602], [10.09, 9.16, 5.19], [10.117, 8.472, 14.043], [6.029, 2.026, 8.717], [3.545, 7.134, 14.47], [9.2, 10.286, 5.966], [0.848, 9.419, 9.371], [1.57, 3.75, 9.133], [0.201, 2.282, 12.899], [9.614, 5.577, 7.628], [9.808, 1.459, 11.809], [3.081, 3.502, 12.022], [9.764, 2.699, 9.529], [6.267, 6.156, 8.157], [0.423, 1.228, 14.154], [4.55, 5.86, 6.247], [1.7, 2.686, 12.375], [10.116, 6.56, 5.26], [7.469, 5.895, 5.94], [5.995, 3.833, 6.717], [8.076, 2.392, 7.175], [6.496, 0.591, 9.369], [6.072, 5.631, 15.754], [9.087, 5.544, 6.051], [8.83, 2.023, 10.635], [3.85, 4.76, 8.418], [9.908, 3.581, 13.4], [2.437, 8.14, 15.111], [4.426, 6.658, 10.249], [0.81, 8.214, 10.422], [6.465, 2.39, 7.2], [7.892, 3.196, 11.199], [0.492, 6.725, 9.76], [6.376, 7.144, 15.293], [6.25, 4.6, 20.128], [6.239, 3.343, 18.398], [4.546, 0.533, 21.8], [8.038, 1.795, 23.379], [4.519, 2.149, 18.218], [1.025, 5.948, 19.588], [2.79, 3.33, 18.375], [6.284, 2.946, 23.808], [2.74, 1.88, 19.895], [6.347, 8.495, 18.512], [9.784, 4.381, 22.277], [7.968, 9.912, 18.257], [4.545, 5.783, 21.795], [9.791, 0.504, 23.753], [1.035, 0.538, 21.796], [4.54, 7.042, 23.376], [9.77, 1.948, 19.779], [1.1, 7.365, 17.814], [9.794, 8.196, 23.806], [8.041, 8.511, 21.993], [4.543, 8.51, 21.988], [6.224, 9.853, 20.144], [0.99, 4.61, 18.104], [4.539, 1.795, 23.379], [6.284, 1.904, 19.943], [4.535, 5.985, 19.647], [6.008, 3.074, 16.261], [4.67, 4.218, 15.185], [2.932, 9.828, 20.131], [1.036, 1.796, 23.378], [2.714, 7.129, 19.885], [1.035, 3.262, 21.986], [1.037, 7.046, 23.373], [1.024, 2.135, 17.972], [4.516, 4.648, 18.154], [0.58, 7.6, 15.663], [6.295, 0.505, 23.751], [4.538, 3.257, 21.984], [2.787, 5.753, 23.738], [9.791, 9.633, 22.28], [8.034, 5.788, 21.796], [2.786, 4.376, 22.274], [8.035, 3.262, 21.988], [1.03, 5.786, 21.793], [7.959, 2.121, 18.079], [2.769, 4.607, 20.097], [8.085, 7.393, 18.251], [8.014, 0.815, 19.675], [9.902, 7.126, 19.889], [2.788, 8.193, 23.804], [9.205, 3.438, 16.083], [4.549, 0.764, 19.666], [9.795, 4.6, 20.087], [6.289, 5.753, 23.752], [6.293, 7.083, 19.971], [6.288, 8.195, 23.81], [1.005, 0.842, 19.627], [6.294, 9.628, 22.282], [8.046, 0.538, 21.798], [9.731, 3.384, 18.253], [8.075, 5.97, 19.678], [6.287, 4.38, 22.279], [1.132, 9.865, 18.298], [9.786, 2.947, 23.806], [2.788, 0.504, 23.747], [8.04, 7.043, 23.38], [2.787, 2.945, 23.804], [4.603, 9.956, 18.011], [9.772, 9.946, 20.161], [1.04, 8.513, 21.982], [9.785, 5.754, 23.748], [2.791, 9.629, 22.279], [3.141, 3.264, 16.261], [7.999, 4.626, 18.208], [1.707, 2.213, 15.362], [3.426, 5.758, 15.284], [7.746, 6.973, 14.432], [10.28, 5.912, 15.16], [2.811, 8.586, 18.496], [9.869, 8.916, 16.506], [8.698, 5.747, 12.202], [9.126, 10.296, 14.892], [2.704, 4.889, 11.15], [5.058, 7.75, 14.521], [9.738, 8.677, 18.49], [6.561, 8.328, 16.413], [5.894, 10.454, 16.131], [7.681, 1.853, 15.655], [7.321, 9.071, 12.417], [4.538, 7.448, 18.188], [8.792, 4.753, 14.585], [8.799, 7.745, 12.738]]}, "structure_after_r2SCAN": {"cell_angstrom": [10.5, 10.5, 29.0], "elements": "O O Si O O O O Si Si O O Si O O O Si O O Si Si Si O O Si O O O Si O O Si Si O O O O O Si Si O O O Si Si O O Si O O Si O O O O O O O O O Si O Si Si O O O O Si Si O O Si O Hf O Hf O Hf Hf O O Hf Hf O O O O Hf O O O O O O O Hf O Hf O Hf O Hf O O Hf O O Hf O O O Hf O Hf O O O O O Hf O O O Hf O O O O Hf Hf O Hf Hf Hf O O O Hf O O O O O Hf O O Hg O O O Zr O O Hg O O Zr O Hg Hg O O Zr Zr", "tags": "01110100010100111001001000001100110001001010111011101010000110101111011111221112112122221122211211111212211122222222111112111212122112122221122211111111111111111111", "positions_angstrom": [[2.293, 9.936, 7.166], [8.092, 0.75, 9.685], [3.698, 7.468, 11.497], [2.302, 8.151, 11.105], [10.026, 10.475, 7.371], [10.077, 8.441, 11.352], [7.614, 9.796, 6.062], [3.198, 8.731, 6.572], [0.568, 2.601, 8.639], [4.796, 8.575, 11.95], [9.346, 1.275, 5.274], [6.26, 8.928, 11.36], [1.461, 1.271, 8.647], [9.196, 4.045, 5.406], [4.147, 3.128, 13.089], [5.948, 6.411, 9.762], [3.385, 6.645, 12.874], [6.15, 9.936, 8.218], [1.002, 10.329, 8.066], [7.392, 4.433, 11.752], [3.392, 6.002, 7.448], [3.493, 7.612, 7.725], [6.894, 4.113, 13.294], [0.441, 7.893, 5.772], [5.853, 1.203, 6.256], [0.282, 7.858, 7.413], [1.754, 5.787, 7.515], [6.083, 5.442, 6.714], [6.718, 7.775, 10.252], [5.982, 10.411, 10.722], [0.398, 6.431, 8.224], [9.341, 2.633, 6.195], [6.379, 5.137, 10.68], [3.621, 2.64, 10.377], [2.081, 8.043, 5.5], [0.166, 2.857, 7.097], [4.703, 9.292, 6.09], [3.038, 4.013, 9.641], [6.062, 10.117, 6.602], [10.09, 9.16, 5.19], [10.571, 7.789, 13.736], [6.029, 2.026, 8.717], [3.883, 6.689, 14.349], [9.2, 10.286, 5.966], [0.914, 9.419, 9.375], [1.539, 3.774, 9.131], [0.161, 2.117, 12.698], [9.614, 5.577, 7.628], [9.809, 1.274, 11.623], [3.132, 3.236, 11.86], [9.77, 2.754, 9.542], [6.267, 6.156, 8.157], [0.513, 1.001, 13.917], [4.55, 5.86, 6.247], [1.658, 2.599, 12.298], [10.116, 6.56, 5.26], [7.469, 5.895, 5.94], [5.995, 3.833, 6.717], [8.076, 2.392, 7.175], [6.513, 0.564, 9.345], [6.565, 5.176, 15.614], [9.087, 5.544, 6.051], [8.813, 1.929, 10.506], [3.85, 4.76, 8.418], [9.721, 3.282, 13.253], [2.847, 7.562, 15.211], [4.392, 6.702, 10.216], [0.846, 8.23, 10.426], [6.465, 2.39, 7.2], [7.768, 2.982, 11.119], [0.574, 6.738, 9.762], [6.714, 6.767, 15.144], [6.518, 3.994, 19.79], [6.538, 2.756, 18.133], [4.82, -0.097, 21.465], [8.312, 1.165, 23.044], [4.834, 1.48, 17.83], [1.288, 5.386, 19.281], [3.082, 2.745, 18.043], [6.558, 2.316, 23.473], [3.043, 1.316, 19.545], [6.609, 7.926, 18.188], [10.058, 3.75, 21.942], [8.285, 9.318, 17.964], [4.82, 5.153, 21.46], [10.065, -0.126, 23.418], [1.309, -0.092, 21.461], [4.814, 6.412, 23.041], [10.071, 1.335, 19.438], [1.276, 6.746, 17.488], [10.068, 7.566, 23.471], [8.316, 7.881, 21.658], [4.817, 7.88, 21.653], [6.485, 9.267, 19.794], [1.306, 4.012, 17.798], [4.813, 1.165, 23.044], [6.578, 1.313, 19.597], [4.812, 5.39, 19.32], [6.286, 2.226, 15.766], [5.114, 3.759, 14.784], [3.157, 9.25, 19.752], [1.31, 1.165, 23.043], [2.964, 6.553, 19.485], [1.309, 2.632, 21.652], [1.311, 6.416, 23.038], [1.341, 1.529, 17.622], [4.869, 4.014, 17.787], [0.911, 6.946, 15.374], [6.569, -0.126, 23.416], [4.812, 2.627, 21.649], [3.062, 5.123, 23.404], [10.065, 9.002, 21.945], [8.308, 5.158, 21.461], [3.061, 3.746, 21.939], [8.31, 2.631, 21.654], [1.304, 5.156, 21.458], [8.244, 1.473, 17.7], [3.089, 4.023, 19.72], [8.332, 6.791, 17.85], [8.315, 0.199, 19.382], [10.136, 6.552, 19.558], [3.062, 7.563, 23.47], [9.554, 3.0, 15.891], [4.8, 0.146, 19.395], [10.073, 4.018, 19.733], [6.563, 5.123, 23.417], [6.569, 6.493, 19.639], [6.562, 7.564, 23.475], [1.326, 0.194, 19.295], [6.568, 8.998, 21.947], [8.32, -0.093, 21.463], [10.102, 2.81, 17.995], [8.326, 5.387, 19.349], [6.561, 3.75, 21.944], [1.369, 9.263, 17.906], [10.06, 2.317, 23.471], [3.062, -0.126, 23.412], [8.314, 6.413, 23.045], [3.061, 2.314, 23.469], [4.787, 9.357, 17.708], [10.082, 9.332, 19.816], [1.314, 7.882, 21.647], [10.059, 5.124, 23.414], [3.065, 8.998, 21.944], [3.546, 2.76, 15.912], [8.254, 3.986, 17.899], [1.991, 1.935, 15.042], [3.81, 5.227, 14.958], [8.127, 6.598, 14.349], [10.496, 5.308, 15.0], [3.068, 7.97, 18.062], [10.101, 8.307, 16.104], [8.609, 5.519, 11.935], [10.233, 9.806, 14.772], [2.871, 4.71, 11.138], [5.414, 7.153, 14.246], [9.993, 8.078, 18.179], [6.75, 8.083, 16.121], [5.86, 10.464, 16.078], [8.337, 1.248, 15.469], [7.437, 8.823, 12.475], [4.828, 6.831, 17.845], [8.798, 4.421, 14.608], [8.92, 7.438, 12.549]]}, "run_times": ["melt and quench of 2 cells with the learned potential PET-MAD, 64 runs (164 atoms): 2,432 to 6,068 s each on 4 vCPUs (AMD EPYC, Intel Xeon).", "r²SCAN relaxation, 117 runs (164 atoms): 139 to 2,108 s each on 16 vCPUs (AMD EPYC, Intel Xeon).", "HSE06 single point, 2 runs (164 atoms): 415 to 482 s each on 16 vCPUs (AMD EPYC)."]}